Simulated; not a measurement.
{"material": "amorphous Bi₆₃Pb₂₄Zn₁₃ oxide", "nominal_atomic_percent": {"Bi": 27.21, "O": 56.8, "Pb": 10.37, "Zn": 5.62}, "how_its_cells_were_made": "The learned potential PET-MAD-S 1.6 cooled 6 melts of about 102 atoms (starting temperature 4000 to 4400 K) at 88 to 97 K/ps, with its pressure corrected to DFT's, to 45% of their starting temperature, and then to 300 K in a few ps. VASP, in r²SCAN+rVV10 without spin, then relaxed each glass's atoms and volume at 0 K. Springs kept the hot anions from pairing. So fast a quench leaves more disorder than a real glass has, and the composition may really crystallise or unmix.", "cell": "Number 6 of 6. One cell's values scatter about the glass's.", "atoms_in_the_cell": {"Bi": 28, "O": 58, "Pb": 10, "Zn": 6}, "structure": {"method": "A learned potential's quench, last relaxed in r²SCAN+rVV10 by our DFT code.", "cubic_cell_side_angstrom": 12.562, "positions_angstrom": {"Bi": [[3.7, 3.04, 1.91], [10.21, 12.45, 7.31], [9.22, 9.0, 0.17], [11.34, 5.95, 11.03], [0.43, 4.74, 1.21], [6.16, 8.4, 3.1], [0.32, 8.13, 0.5], [1.69, 5.31, 4.94], [9.63, 3.39, 9.27], [8.83, 11.86, 11.18], [5.43, 0.63, 12.23], [4.24, 8.7, 12.51], [2.34, 8.77, 3.56], [11.11, 3.0, 5.24], [3.35, 10.1, 9.44], [11.09, 6.53, 7.52], [10.77, 8.81, 3.95], [4.3, 7.61, 6.46], [6.91, 9.43, 9.46], [4.09, 4.47, 8.21], [5.6, 5.15, 3.94], [0.58, 9.13, 6.58], [0.97, 0.06, 7.77], [0.51, 12.48, 3.92], [8.96, 2.36, 2.78], [1.79, 11.31, 0.39], [5.84, 0.23, 8.68], [2.99, 2.17, 5.36]], "O": [[12.03, 11.48, 6.77], [2.41, 3.73, 0.45], [10.37, 3.89, 2.78], [11.17, 8.31, 6.16], [7.59, 10.1, 11.67], [11.38, 4.74, 9.14], [4.08, 0.16, 9.87], [3.31, 5.18, 6.25], [9.52, 4.83, 11.05], [10.47, 6.81, 3.78], [7.46, 3.97, 9.42], [8.95, 2.53, 4.91], [7.43, 3.76, 2.57], [5.72, 2.62, 0.16], [3.07, 8.25, 8.44], [3.27, 2.56, 7.97], [11.32, 9.06, 1.68], [0.29, 12.16, 1.76], [4.79, 10.49, 0.78], [7.49, 8.78, 4.64], [4.63, 7.01, 4.34], [1.42, 6.64, 1.54], [6.93, 8.5, 7.34], [4.46, 0.1, 5.34], [6.53, 1.23, 10.49], [6.91, 6.48, 2.93], [2.63, 10.79, 4.07], [2.3, 1.1, 3.45], [0.25, 4.65, 11.67], [2.5, 9.44, 11.67], [0.03, 7.7, 8.52], [4.72, 4.86, 1.55], [0.13, 5.5, 6.72], [7.21, 12.49, 0.43], [11.51, 1.38, 4.01], [11.36, 6.22, 0.71], [5.29, 10.6, 8.45], [9.34, 4.25, 7.36], [7.58, 11.53, 9.25], [2.3, 11.01, 7.45], [11.15, 1.74, 7.09], [4.3, 3.58, 10.38], [6.36, 5.12, 11.82], [1.55, 0.7, 5.95], [1.61, 9.56, 1.58], [0.35, 9.06, 4.29], [9.62, 11.0, 0.64], [12.55, 10.86, 12.0], [2.92, 3.97, 3.63], [2.27, 7.89, 5.74], [4.67, 9.57, 5.62], [6.78, 5.38, 5.8], [9.94, 9.93, 10.67], [1.14, 3.35, 5.62], [5.01, 9.01, 10.58], [2.25, 5.14, 9.0], [7.65, 9.17, 1.68], [10.8, 12.31, 9.26]], "Pb": [[11.89, 10.36, 9.9], [7.51, 3.4, 6.54], [9.43, 5.82, 2.09], [2.78, 1.98, 10.16], [6.68, 10.35, 6.11], [8.19, 7.12, 6.02], [7.68, 5.96, 10.37], [4.14, 12.24, 3.24], [3.81, 5.25, 11.95], [0.64, 3.69, 8.04]], "Zn": [[6.24, 3.23, 10.81], [6.75, 10.68, 0.86], [3.47, 11.12, 5.94], [1.75, 6.92, 8.69], [6.57, 4.27, 0.97], [11.43, 11.07, 1.14]]}}, "density": {"method": "The volume that VASP's r²SCAN+rVV10 gave after the learned potential's quench.", "known_error": "It was 4% from the measured density (root mean square) in 45 oxide glasses and dense films.", "g_per_cm3": 7.74}, "thermal_conductivity": {"method": "Calculated by the harmonic theory of Allen and Feldman, in r²SCAN+rVV10 without spin, by our plane-wave PAW DFT code. That relaxed the cell's atoms again at its volume, to 0.003 eV/Å, and found its force constants by perturbation theory, at 500 eV and Γ. They were interpolated to 4×4×4 wavevectors, with the long-ranged forces of the Born charges. A mode's diffusivity sums its couplings to the others by the heat flux, and we gave that sum's delta function a Gaussian's standard deviation of 0.66 meV, which is four spacings of the lower half of the modes. The modes have Bose–Einstein statistics, and the structure is frozen at every temperature. Anharmonicity, the long free paths of sound waves, any electrons' heat and a film's interfaces are left out.", "known_error": "It usually reads low, and it failed its check on films. For about 55 bulk oxide glasses at room temperature, it gave a median 0.8 of the measured value, and 0.65 to 1.1 for eight in ten. About a quarter of those were measured as diffusivities, which we multiplied by our own heat capacities. For 19 oxide and nitride films the median was 0.8 too, but that range was 0.5 to 1.6, and it predicted the changes between one laboratory's films no better than assuming none. In–Zn and In–Ga–Zn oxides read 0.45 to 0.75, and no oxide of Hf or Zr could be checked. Other temperatures are nearly unchecked, and the cold values can be much lower still, as Si₃N₄'s was at 100 K.", "at_300_k_w_per_m_k": 0.362, "along_x_y_and_z_at_300_k_w_per_m_k": [0.359, 0.318, 0.409], "by_temperature_w_per_m_k": {"100 K": 0.211, "150 K": 0.269, "200 K": 0.312, "250 K": 0.342, "300 K": 0.362, "400 K": 0.386, "500 K": 0.399, "600 K": 0.407}}, "dielectric_response": {"method": "Perturbation theory in r²SCAN+rVV10 by our DFT code, on a shifted 2×2×2 mesh, with the ions' part from the harmonic modes at Γ. One soft mode can dominate that part in a cell.", "known_error": "These weren't themselves checked against measurements. In 356 oxide cells both constants were a median 2% above those of a method in VASP, whose static constant erred by about 25% against measured oxides. That one was 1.6 to 1.8 times too high for five of nine films with much La or Zr, and only 0.4 to 0.6 of the four highest measured constants, those of Nb₂O₅, SrTa₂O₆, LaLuO₃ and a bismuth borate.", "electronic_dielectric_constant": 4.83, "static_dielectric_constant": 23.1, "mean_born_charges_e": {"Bi": 3.6, "O": -2.4, "Pb": 2.62, "Zn": 2.08}}, "run_times": ["r²SCAN+rVV10 relaxation, perturbation theory with a field and Allen–Feldman sums in our DFT code (102 atoms): 1,063 s on 16 vCPUs (AMD EPYC)."]}